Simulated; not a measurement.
{"material": "amorphous Sn₀.₉Ti₀.₁O₂ on Si", "family": "amorphous insulators on silicon, germanium and other cubic channels", "design": {"channel": "Si", "host": "Sn", "guest": "Ti", "share": 0.1, "nitrogen": 0}, "what": "one cell of amorphous Sn₀.₉Ti₀.₁O₂", "formula": "Sn33Ti4O74", "method": "Quenched from the melt with the learned potential PET-MAD, which also gave the vibrations, and relaxed with its cell in r²SCAN (our DFT code). The gap with vibrations is from one snapshot, so its difference from the gap at rest is noisy. A gap is at Γ. It passes over one filled level for every 20 anions, and up to as many empty ones that are spread over fewer than ten atoms. The optical permittivity is from r²SCAN in VASP.", "check_against_measurements": {"summary": "This method failed its check, against internal photoemission from one group on 12 channels and photoemission from seven groups on silicon. Between channels, a change in the insulator's conduction edge over the channel's valence edge was 0.68 eV off (root mean square), where 0.5 was allowed and predicting no change gives 0.70. A change of insulator was 0.69 eV off for electrons, against 0.64, and 0.87 for holes, against 0.92. Without silica, both were about twice as far off as predicting no change. Against internal photoemission, the conduction edges of insulators other than silica lay 0.5 eV too low on silicon, on average, and 0.5 eV too high on germanium. Barriers for holes were 0.7 eV too high on average, and Al₂O₃'s and HfO₂'s on silicon 0.9 to 2.3 eV too high. Nine of the alloy channels weren't compared, SiGe among them. The channel's gap, which the barrier for electrons subtracts, is unchecked, as are the density, the permittivity and the bonds.", "properties": {}}, "caveats": ["By our own rule, a cell is partly crystallised if its cations' strongest Bragg peak is over half a perfect crystal's. Glassy ones have 0.15 to 0.4 of it, and some lie between.", "The hybrid's gaps of these glasses can miss those of real films by about 2 eV either way. Silica's is 9.9 eV against a measured 8.9 (Afanas'ev and Stesmans, 2000)."], "quench_ps": 14.1, "partly_crystallised": false, "density_g_cm3": 5.59, "optical_permittivity_zz": 3.925, "gap_ev": {"r2scan": 1.901, "hse06": 2.917, "dielectric_dependent_pbe0": 3.698, "dielectric_dependent_pbe0_with_vibrations": 3.606}, "cations": {"Sn": {"anions_around": 5.606, "median_bond_angstrom": 2.063}, "Ti": {"anions_around": 5.25, "median_bond_angstrom": 1.939}}, "largest_force_left_ev_angstrom": 0.031, "structure_from_learned_potential": {"lattice_angstrom": [[11.664, 0.0, 0.0], [0.0, 11.664, 0.0], [0.0, 0.0, 11.664]], "sites_fractional": [["O", 0.6797, 0.0962, 0.1275], ["Sn", 0.1462, 0.6489, 0.2914], ["O", 0.6185, 0.013, 0.3408], ["O", 0.6141, 0.5064, 0.9375], ["Sn", 0.6305, 0.3401, 0.6169], ["O", 0.4819, 0.6462, 0.846], ["Sn", 0.7695, 0.0584, 0.2616], ["O", 0.0142, 0.6344, 0.8923], ["O", 0.0667, 0.9925, 0.4443], ["Sn", 0.2127, 0.0794, 0.9343], ["O", 0.144, 0.3319, 0.7978], ["O", 0.4751, 0.344, 0.019], ["O", 0.8036, 0.0822, 0.4388], ["Sn", 0.9754, 0.4809, 0.153], ["O", 0.0385, 0.6441, 0.1444], ["O", 0.3895, 0.1172, 0.3922], ["O", 0.3495, 0.2215, 0.7186], ["Sn", 0.0444, 0.187, 0.1919], ["Sn", 0.0212, 0.7658, 0.7789], ["O", 0.9402, 0.0644, 0.6471], ["O", 0.617, 0.3756, 0.2052], ["Sn", 0.5586, 0.8814, 0.6863], ["Sn", 0.4378, 0.2607, 0.8652], ["O", 0.3956, 0.3527, 0.298], ["Sn", 0.4683, 0.0277, 0.2626], ["O", 0.7578, 0.2235, 0.6694], ["O", 0.9836, 0.2608, 0.3384], ["O", 0.6144, 0.9127, 0.8514], ["Sn", 0.327, 0.7066, 0.7957], ["Sn", 0.7386, 0.9156, 0.4743], ["O", 0.0913, 0.8524, 0.647], ["O", 0.81, 0.8952, 0.3105], ["O", 0.7543, 0.3434, 0.4839], ["O", 0.9239, 0.3611, 0.8641], ["O", 0.2969, 0.2277, 0.9759], ["Ti", 0.3351, 0.3048, 0.136], ["O", 0.5395, 0.2536, 0.509], ["Ti", 0.9709, 0.8893, 0.3471], ["O", 0.3039, 0.6237, 0.9521], ["Sn", 0.3406, 0.0418, 0.7006], ["O", 0.5931, 0.8319, 0.4934], ["Sn", 0.3854, 0.2822, 0.4533], ["Sn", 0.9471, 0.6689, 0.5074], ["O", 0.1494, 0.6705, 0.4644], ["O", 0.5881, 0.5397, 0.3815], ["O", 0.7802, 0.6637, 0.8356], ["O", 0.4961, 0.0316, 0.6414], ["Sn", 0.5203, 0.9898, 0.965], ["Sn", 0.7593, 0.283, 0.8437], ["O", 0.7209, 0.9502, 0.6465], ["O", 0.2181, 0.946, 0.0353], ["O", 0.008, 0.2814, 0.5715], ["O", 0.3839, 0.853, 0.7276], ["Sn", 0.2629, 0.4004, 0.7043], ["O", 0.0758, 0.8752, 0.2353], ["O", 0.1929, 0.2862, 0.1716], ["O", 0.0728, 0.156, 0.998], ["O", 0.3226, 0.9327, 0.2985], ["O", 0.5877, 0.301, 0.7816], ["O", 0.9265, 0.8905, 0.839], ["O", 0.1727, 0.0745, 0.2299], ["O", 0.3749, 0.4189, 0.5646], ["O", 0.9326, 0.0578, 0.2187], ["Sn", 0.4597, 0.5077, 0.2609], ["O", 0.1059, 0.4724, 0.0235], ["O", 0.984, 0.7253, 0.3475], ["Sn", 0.2215, 0.0717, 0.3934], ["Sn", 0.8823, 0.5319, 0.8542], ["Sn", 0.8269, 0.0037, 0.7684], ["O", 0.3196, 0.5817, 0.3412], ["O", 0.8525, 0.5261, 0.0285], ["O", 0.9641, 0.6431, 0.6734], ["O", 0.1749, 0.0424, 0.7681], ["O", 0.7253, 0.3205, 0.0107], ["O", 0.3762, 0.0359, 0.8761], ["Sn", 0.4432, 0.5216, 0.9788], ["Sn", 0.0697, 0.3712, 0.4386], ["Sn", 0.8679, 0.2048, 0.5387], ["Ti", 0.2179, 0.899, 0.1791], ["O", 0.5568, 0.1534, 0.9449], ["O", 0.8969, 0.8435, 0.5057], ["O", 0.6205, 0.7238, 0.6772], ["O", 0.477, 0.933, 0.1152], ["O", 0.4464, 0.1732, 0.166], ["O", 0.5969, 0.5103, 0.6276], ["O", 0.546, 0.5815, 0.1293], ["O", 0.1749, 0.7714, 0.8657], ["O", 0.8046, 0.1226, 0.8808], ["O", 0.3802, 0.4235, 0.8352], ["Sn", 0.6976, 0.4827, 0.0912], ["Sn", 0.5966, 0.2404, 0.096], ["Sn", 0.0688, 0.3225, 0.9478], ["Sn", 0.5857, 0.6555, 0.5185], ["O", 0.2329, 0.7346, 0.1598], ["O", 0.8157, 0.4984, 0.2343], ["O", 0.7569, 0.4448, 0.7642], ["O", 0.2381, 0.0336, 0.5622], ["O", 0.2592, 0.5853, 0.6969], ["O", 0.0912, 0.4797, 0.2904], ["Sn", 0.1467, 0.6483, 0.0085], ["Sn", 0.6371, 0.5883, 0.7846], ["O", 0.9367, 0.5001, 0.457], ["O", 0.9661, 0.3156, 0.1025], ["Sn", 0.2886, 0.5793, 0.5177], ["O", 0.1653, 0.4534, 0.5548], ["Sn", 0.77, 0.4881, 0.3969], ["Ti", 0.0847, 0.9968, 0.6166], ["O", 0.4207, 0.6794, 0.5451], ["O", 0.7631, 0.6391, 0.481], ["O", 0.3451, 0.4708, 0.1227], ["O", 0.2131, 0.2468, 0.4366]]}, "structure_after_r2scan": {"lattice_angstrom": [[11.588, 0.186, -0.12], [0.186, 11.644, -0.133], [-0.12, -0.133, 11.658]], "sites_fractional": [["O", 0.681, 0.0987, 0.1324], ["Sn", 0.1383, 0.6576, 0.2941], ["O", 0.6272, 0.0076, 0.3348], ["O", 0.6114, 0.508, 0.9394], ["Sn", 0.6252, 0.3408, 0.6161], ["O", 0.481, 0.6554, 0.8499], ["Sn", 0.7832, 0.0612, 0.2594], ["O", 0.0146, 0.6396, 0.8947], ["O", 0.0547, 0.9991, 0.4561], ["Sn", 0.2213, 0.0752, 0.9398], ["O", 0.1402, 0.3525, 0.7946], ["O", 0.4752, 0.3467, 0.02], ["O", 0.8059, 0.0861, 0.4352], ["Sn", 0.9767, 0.4856, 0.1541], ["O", 0.0338, 0.6488, 0.1455], ["O", 0.3811, 0.1093, 0.3816], ["O", 0.3462, 0.222, 0.7195], ["Sn", 0.0458, 0.1849, 0.1815], ["Sn", 0.0192, 0.7679, 0.7791], ["O", 0.932, 0.0644, 0.6557], ["O", 0.6214, 0.3783, 0.2079], ["Sn", 0.5599, 0.8835, 0.673], ["Sn", 0.4395, 0.2637, 0.8632], ["O", 0.3989, 0.3542, 0.2977], ["Sn", 0.4752, 0.0251, 0.2524], ["O", 0.758, 0.2294, 0.6708], ["O", 0.9898, 0.2565, 0.3301], ["O", 0.6355, 0.9289, 0.8347], ["Sn", 0.3248, 0.7144, 0.7963], ["Sn", 0.7323, 0.9205, 0.4629], ["O", 0.0862, 0.8552, 0.6502], ["O", 0.8259, 0.8993, 0.3069], ["O", 0.7485, 0.3395, 0.4827], ["O", 0.9255, 0.3636, 0.8658], ["O", 0.2964, 0.2314, 0.972], ["Ti", 0.337, 0.3047, 0.1341], ["O", 0.5397, 0.2434, 0.5098], ["Ti", 0.9739, 0.8705, 0.3721], ["O", 0.3, 0.621, 0.945], ["Sn", 0.3394, 0.0418, 0.703], ["O", 0.593, 0.829, 0.4873], ["Sn", 0.3872, 0.2778, 0.4472], ["Sn", 0.9416, 0.6538, 0.5108], ["O", 0.1376, 0.6696, 0.4715], ["O", 0.582, 0.5375, 0.3808], ["O", 0.7735, 0.6679, 0.845], ["O", 0.4919, 0.0342, 0.6375], ["Sn", 0.539, 0.9928, 0.9583], ["Sn", 0.761, 0.2894, 0.8455], ["O", 0.7168, 0.9576, 0.6325], ["O", 0.2247, 0.9477, 0.0445], ["O", 0.016, 0.2676, 0.5646], ["O", 0.3863, 0.8561, 0.7254], ["Sn", 0.2632, 0.404, 0.7009], ["O", 0.1125, 0.8407, 0.2937], ["O", 0.201, 0.2688, 0.1758], ["O", 0.0781, 0.1574, 0.9935], ["O", 0.3508, 0.9122, 0.2746], ["O", 0.5869, 0.304, 0.7809], ["O", 0.9158, 0.8889, 0.838], ["O", 0.1627, 0.0549, 0.2405], ["O", 0.3748, 0.4168, 0.5608], ["O", 0.9308, 0.0644, 0.1855], ["Sn", 0.4516, 0.5116, 0.2603], ["O", 0.1096, 0.4746, 0.0262], ["O", 0.9634, 0.7081, 0.3508], ["Sn", 0.2081, 0.0787, 0.4026], ["Sn", 0.8826, 0.5369, 0.858], ["Sn", 0.8105, 0.0025, 0.7709], ["O", 0.3108, 0.5869, 0.3412], ["O", 0.8499, 0.5306, 0.0306], ["O", 0.9579, 0.6421, 0.6776], ["O", 0.1763, 0.0447, 0.7728], ["O", 0.728, 0.3231, 0.0137], ["O", 0.384, 0.0324, 0.8787], ["Sn", 0.4409, 0.5239, 0.9796], ["Sn", 0.0677, 0.3686, 0.4365], ["Sn", 0.8684, 0.2027, 0.5449], ["Ti", 0.2251, 0.8919, 0.1868], ["O", 0.5617, 0.1574, 0.943], ["O", 0.8908, 0.8368, 0.5091], ["O", 0.6208, 0.7243, 0.6762], ["O", 0.5048, 0.9315, 0.1041], ["O", 0.4514, 0.1738, 0.1628], ["O", 0.5899, 0.5111, 0.629], ["O", 0.539, 0.5831, 0.1321], ["O", 0.1733, 0.7789, 0.8654], ["O", 0.8037, 0.1281, 0.8809], ["O", 0.3816, 0.4267, 0.8329], ["Sn", 0.6969, 0.4853, 0.0934], ["Sn", 0.6013, 0.2442, 0.0966], ["Sn", 0.0764, 0.3251, 0.9452], ["Sn", 0.5826, 0.6535, 0.5183], ["O", 0.2322, 0.7295, 0.149], ["O", 0.8144, 0.4999, 0.2353], ["O", 0.7556, 0.45, 0.7669], ["O", 0.2344, 0.0329, 0.5647], ["O", 0.2607, 0.5908, 0.6952], ["O", 0.0887, 0.4832, 0.294], ["Sn", 0.1471, 0.6476, 0.0122], ["Sn", 0.6335, 0.5916, 0.7876], ["O", 0.9297, 0.4854, 0.461], ["O", 0.974, 0.3216, 0.0983], ["Sn", 0.2837, 0.5806, 0.5183], ["O", 0.1613, 0.4548, 0.5553], ["Sn", 0.7625, 0.4795, 0.393], ["Ti", 0.0792, 0.001, 0.6259], ["O", 0.4162, 0.6808, 0.5402], ["O", 0.7588, 0.6299, 0.4829], ["O", 0.3395, 0.4712, 0.1224], ["O", 0.2141, 0.2501, 0.4378]]}, "run_times": ["r²SCAN and HSE06 on the channel's crystal in our DFT code (8 atoms): 26 s on 16 vCPUs (Intel Xeon).", "melt, quench and vibrations of the glass with PET-MAD, 6 runs (111 atoms): 895 to 1,900 s each on 4 vCPUs (AMD EPYC, Intel Xeon).", "r²SCAN relaxation of the glass in our DFT code, 6 runs (111 atoms): 127 to 674 s each on 16 vCPUs (AMD EPYC, Intel Xeon).", "levels of the glass in our DFT code, once with HSE06 and twice with dielectric-dependent PBE0, 6 runs (111 atoms): 401 to 671 s each on 16 vCPUs (AMD EPYC, Intel Xeon).", "melt and quench of the insulator on the channel with PET-MAD, 10 runs (224 atoms): 416 to 1,428 s each on 16 vCPUs (AMD EPYC, Intel Xeon).", "r²SCAN relaxation of the stack in our DFT code, 10 runs (224 atoms): 136 to 316 s each on 16 vCPUs (AMD EPYC, Intel Xeon)."]}